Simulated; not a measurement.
{"formula": "LiBeBO3", "space_group": "P-1", "property": "large polarons", "method": {"name": "r²SCAN, by Fröhlich's model and Feynman's solution of it, from the band masses, the Born charges and the vibrations at Γ", "program": "dft", "known_error": "In our tests on six simple semiconductors and halides, the electrons' coupling lay within 20% of the value that follows from measurements in five (listed by Devreese, arXiv:cond-mat/0004497) and was half of it in CuCl (whose measured phonon we took from memory), and holes, edges of d or f bands and compounds of Pb, Bi or Po weren't tested."}, "notes": ["Masses are in electron masses, at the polar phonons' energy from each band edge, and α is the Fröhlich coupling. The model leaves out short-range forces, which can trap a carrier whatever its α.", "Here k is in the reciprocal vectors of the cell that is given.", "The remaining notes are on the crystal's structure and ground state.", "The gap in r²SCAN is typically 20 to 30% too narrow, by our tests."], "caution": "Some of these results are doubtful; see the notes after them.", "structure": {"cell": {"a": 4.605, "b": 4.667, "c": 5.851, "alpha": 68.27, "beta": 72.17, "gamma": 61.12}, "sites": [["Li", "2i", 0.2441, 0.1299, 0.1617], ["Be", "2i", 0.142, 0.2733, 0.6568], ["B", "2i", 0.4293, 0.598, 0.7313], ["O", "2i", 0.1692, 0.9016, 0.7404], ["O", "2i", 0.2434, 0.4224, 0.3398], ["O", "2i", 0.3755, 0.3108, 0.7927]], "relaxed_in": "r²SCAN", "starting_structure": "a measured one from the Crystallography Open Database"}, "values": {"electron_frohlich_coupling": 1.94, "electron_polaron_binding_meV": 219, "electron_polaron_mass_m_e": 0.96, "hole_frohlich_coupling": null, "hole_polaron_binding_meV": null, "hole_polaron_mass_m_e": null, "mean_longitudinal_polar_phonon_meV": 108}, "ground_state": {"method": "r²SCAN", "program": "dft", "energy_above_hull_meV_per_atom": 10, "magnetic_order": "none"}, "notes_on_the_results": {"notes": ["ε∞ is 2.62 and ε₀ is 5.84, and 1/ε∞ − 1/ε₀, as a mean over directions, is 0.210. The longitudinal polar modes that screen most lie between 53 and 181 meV. One mean stands for them only roughly.", "Electrons, at Γ: the conductivity mass is 0.64, and α uses ⟨√m⟩² = 0.66. Summed over the polar modes, α is 1.94, and with a mean phonon of 110 meV the length √(ħ/2mω) is 7.3 Å. The polaron is bound by 219 meV, and its mass is 0.96.", "Holes, at the zone-boundary point k = (0.5, 0, 0.5): the conductivity mass is 4.7, and α uses ⟨√m⟩² = 6.7. Summed over the polar modes, α is 6.60, and with a mean phonon of 103 meV the length √(ħ/2mω) is 2.4 Å. The polaron is bound by 776 meV, and its mass is 290. With the band's anisotropy, the coupling is taken to add to the polaron's mass as α = 8.99 would in a round band. By direction and band, the masses run from about 1.9 to 63 or more, so one mass stands for them only roughly. The polaron's binding and mass are unsure, since so strongly coupled a carrier may well trap itself and hop, which a large polaron's model doesn't describe. None of these numbers for the holes counts as a value, since in r²SCAN another valley at a point near k = (0.34, −0.18, 0.03), or a flat stretch of the band, lies within 0.05 eV of their edge, and the model leaves that out."]}, "run_times": {"this_property": ["r²SCAN DFPT Γ-point phonons, permittivity and Born charges with their ground state (12 atoms, 100 k-points, further k-points of its own for the field's response): 29 s on 16 vCPUs (Intel Xeon).", "r²SCAN single point with band energies, 2 runs (12 atoms, 100 k-points, bands at 189 k-points): 5 to 8 s each on 16 vCPUs.", "r²SCAN single point with band energies, 3 runs (12 atoms, 100 k-points): from 6 s (bands at 15 k-points) to 8 s (bands at 30 k-points) on 4 vCPUs, summing to 20 s.", "Together these used 13 vCPU-minutes."]}}